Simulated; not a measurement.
{"stack_from_the_bottom_up": "Cu(111) | Zr3Al(111)", "subject": "The electrical resistance and the adhesion of a clean, sharp join of two conductors, as at the floor of a via in a chip's wiring.", "series": ["Sharp joins with Cu(111) (what changes is the other conductor, and with it the match of the lattices)", "Sharp joins with Zr3Al(111) (what changes is the other conductor, and with it the match of the lattices)"], "method": {"structure": "Plane-wave PAW r²SCAN in our DFT code, at 0 K, with a smooth cutoff centred on 450 eV and no spin–orbit coupling. The slab has 155 atoms and 102 Å², with vacuum beyond it and a dipole correction. Its crystals share one plane lattice, at which each bulk was relaxed along the normal. Each lead's outer planes keep that bulk's spacing, and the upper ones move as one block. The rest was relaxed with 8 k-points in the plane and 0.2 eV of Gaussian smearing, with spin. The candidate forms were ranked without spin, and only the lowest few were tried with it.", "search": "The learned potentials PET-MAD-XS and PET-MAD proposed forms, in 360 relaxations and short anneals. Those varied each crystal's translation and twin, and the number of each lead's atoms at its face (by whole formula units), which come from or go to its bulk. 2 of 2 independent searches ended within 0.01 J/m² of PET-MAD's lowest. r²SCAN relaxed 7 forms, and the lowest that kept both leads' crystals whole is given. The faces, their terminations and orientation, and the repeat were chosen, and not searched. The interfaces were kept sharp, so mixing and reaction weren't tried.", "resistance": "Landauer transmission at zero bias between two semi-infinite perfect crystals, from plane-wave PAW DFT in our DFT code, in r²SCAN, PBEsol and LAK (the meta-GGA of Lebeda, Aschebrock and Kümmel), all on one structure. The junction's potential comes from a slab of 298 atoms, with about 15 Å or more of each crystal, k-points that span 38 Å or more, a Gaussian smearing of 0.1 eV and no search for lower electronic states. Each crystal's potential comes from a bulk run of its own. The plane waves fade out smoothly around 450 eV in r²SCAN, 360 eV in PBEsol and 570 eV in LAK. The conductance per area, G, is averaged over the electrons' energies at 300 K, with the atoms at rest, and is summed over 452 inequivalent k-points in r²SCAN, which the program refined. With G₁ and G₂ the perfect crystals' ballistic conductances, the specific resistance is 1/G − (1/G₁ + 1/G₂)/2, a formula that takes the arriving electrons' directions to be randomised. 1 fΩ m² is 10⁻¹⁵ Ω m².", "adhesion": "The work of adhesion parts two materials. A bare lead is left with a perfect, pure face, for which any atoms come from or go to its bulk. Each half keeps the stack's plane lattice, and was shaken and relaxed by r²SCAN, with no search for reconstructions. The energies are single points with 16 k-points and 0.15 eV of smearing, extrapolated to none, each with a search for lower electronic states, which tries other magnetic orders in r²SCAN only. PBEsol and RPBE use r²SCAN's structures, scaled evenly to their own mean volume of the two leads."}, "checks_and_errors": {"resistance": "This method missed its lab check. On sharp joins of 27 pairs of elemental metals, the main method differed from the resistances measured in cold, mostly sputtered multilayers by a factor of 1.8 on average, with 16 too high, and several off by over threefold. A magnet counted by a quarter of the sum of its two spins' resistances. Without the 4 pairs that mix most in those samples the mean factor was 1.6. Where two pairs' measurements differ by over 75%, it ordered them rightly 83% of the time. Through a layer of h-BN it was many orders of magnitude under the one measurement, whose transferred sheet may not have been in clean contact. We found no usable measurement for a conducting liner, a residue or a compound's join. As a second code, SIESTA with TBtrans repeated 88 of our smaller junctions in PBEsol, on the same structures and by the same formula. Of those, 53 had a liner or residue, and 81 were drawn at random. It gave no result on 2 more. It hadn't finished 2 more. Our DFT code's whole resistance differed from SIESTA's by a median 1.9%, and by at most 17%.", "adhesion": "Works of adhesion missed our lab check, on 12 similar pairs, nearly all with Cu. Clean cells at 0 K differed from the measurements, most of which were made hot, by 99% of their size on average (10 too high).", "our_tests_of_these_stacks": "In 12 stacks, longer leads with refined k-points moved the resistance by under 4%, but by 9% through graphene. In eight, denser k-points moved the work by under 1%. Relaxing 4 Å more of each lead moved the work by up to 3%, and the resistance by up to 4% in six joins and by 5, 9 and 21% through three crystalline films. In 12 joins drawn at random, a search of twice the effort from another seed found a form over 0.01 J/m² lower once, by 0.02 J/m². Another orientation can change both values far more. ", "limits": "A real join is often rough, mixed or contaminated. A small repeat has no widely spaced misfit dislocations, and fixes the crystals' orientation and strain."}, "layers_in_r²SCAN": {"lower Cu": {"crystal": "fcc", "surface_cells": 19, "principal_strains_in_the_plane_percent": [-1.4, -1.4], "strain_along_the_normal_percent": 1.0}, "upper Zr3Al": {"crystal": "L12", "surface_cells": 3, "principal_strains_in_the_plane_percent": [1.4, 1.4], "strain_along_the_normal_percent": -0.7, "least_angle_between_its_closest_rows_and_those_of_the_crystal_below_deg": 7}, "atoms_added_to_the_lower_and_the_upper_lead's_perfect_face": [0, 0]}, "resistance": {"by_method": {"r²SCAN": {"specific_resistance_fOhm_m2": 1.72, "conductance_per_fOhm_m2": 0.3108, "perfect_crystal's_ballistic_conductance_per_fOhm_m2": {"lower Cu": 1.12, "upper Zr3Al": 0.476}, "percent_of_channels_reflected": {"lower Cu": 72.2, "upper Zr3Al": 34.7}, "percent_that_must_reflect_for_want_of_a_channel_at_the_same_wavevector_of_this_cell": {"lower Cu": 57.0, "upper Zr3Al": 0.0}, "program's_estimate_of_the_k_sum's_error_in_the_conductance_percent": 0.7}, "PBEsol": {"specific_resistance_fOhm_m2": 1.66, "conductance_per_fOhm_m2": 0.3158, "perfect_crystal's_ballistic_conductance_per_fOhm_m2": {"lower Cu": 1.12, "upper Zr3Al": 0.471}, "percent_of_channels_reflected": {"lower Cu": 71.8, "upper Zr3Al": 32.9}, "percent_that_must_reflect_for_want_of_a_channel_at_the_same_wavevector_of_this_cell": {"lower Cu": 58.0, "upper Zr3Al": 0.0}, "program's_estimate_of_the_k_sum's_error_in_the_conductance_percent": 0.7}, "LAK": {"specific_resistance_fOhm_m2": 1.77, "conductance_per_fOhm_m2": 0.3082, "perfect_crystal's_ballistic_conductance_per_fOhm_m2": {"lower Cu": 1.12, "upper Zr3Al": 0.484}, "percent_of_channels_reflected": {"lower Cu": 72.5, "upper Zr3Al": 36.4}, "percent_that_must_reflect_for_want_of_a_channel_at_the_same_wavevector_of_this_cell": {"lower Cu": 57.0, "upper Zr3Al": 0.0}, "program's_estimate_of_the_k_sum's_error_in_the_conductance_percent": 0.8}}, "range_across_methods_as_percent_of_their_mean": 6.3, "what_it_adds_to_a_via_of_10_by_10_nm_in_r²SCAN_ohm": 17.2, "specific_resistance_if_the_join_scattered_every_electron_at_random_from_r²SCAN's_leads_fOhm_m2": 1.5}, "adhesion": {"lower Cu | upper Zr3Al": {"work_of_adhesion_J_m2": {"r²SCAN": 3.1, "PBEsol": 3.31, "RPBE": 2.51}, "work_functions_of_the_parted_faces_in_r²SCAN_eV": {"lower half": 4.92, "upper half": 4.21}}}, "bonds_and_charges_in_r²SCAN": {"lower Cu | upper Zr3Al": {"spacing_of_the_two_first_layers_A": 2.35, "their_ranges_of_heights_A": [0.4, 0.1], "pairs_of_the_two_materials": {"Cu-Al": {"shortest_A": 2.46, "within_3.04_A": {"per_nm2": 5.9, "mean_A": 2.58}}, "Cu-Zr": {"shortest_A": 2.61, "within_3.32_A": {"per_nm2": 29.3, "mean_A": 2.88}}}, "atoms_at_the_interface": {"lower Cu": {"Cu": {"atoms": 19, "mean_hirshfeld_moment_muB": 0.0}}, "upper Zr3Al": {"Zr": {"atoms": 9, "mean_hirshfeld_moment_muB": 0.0}, "Al": {"atoms": 3, "mean_hirshfeld_moment_muB": 0.0}}}}, "the leads' deeper relaxed planes": {"lower Cu": {"Cu": {"atoms": 38, "mean_hirshfeld_moment_muB": 0.0}}, "upper Zr3Al": {"Zr": {"atoms": 18, "mean_hirshfeld_moment_muB": 0.01}, "Al": {"atoms": 6, "mean_hirshfeld_moment_muB": 0.0}}}}, "notes": ["r²SCAN found moments of up to 0.7 μB in the stack and 0.8 μB in the upper half, counting the slab's far faces.", "RPBE found moments of up to 0.5 μB in the stack and 0.5 μB in the upper half, counting the slab's far faces.", "PBEsol found moments of up to 0.3 μB in the upper half, counting the slab's far faces."], "structure": {"about": "The relaxed slab. Its first 38 atoms and its next 24 are perfect crystal, which the lower and the upper lead continue.", "cell_A": [[10.8717, 0.0, 0.0], [-5.4358, 9.4152, 0.0], [0.0, 0.0, 34.0]], "atoms_A": [["Cu", 0.286, 8.754, 8.584], ["Cu", 2.289, 7.268, 8.584], ["Cu", 4.291, 5.781, 8.584], ["Cu", 6.294, 4.295, 8.584], ["Cu", 8.297, 2.808, 8.584], ["Cu", -0.572, 1.321, 8.584], ["Cu", -4.005, 9.25, 8.584], ["Cu", -2.003, 7.763, 8.584], ["Cu", 0.0, 6.277, 8.584], ["Cu", 2.003, 4.79, 8.584], ["Cu", 4.005, 3.304, 8.584], ["Cu", 6.008, 1.817, 8.584], ["Cu", 8.011, 0.33, 8.584], ["Cu", 4.578, 8.259, 8.584], ["Cu", 6.58, 6.772, 8.584], ["Cu", -2.289, 5.286, 8.584], ["Cu", -0.286, 3.799, 8.584], ["Cu", 1.717, 2.312, 8.584], ["Cu", 3.719, 0.826, 8.584], ["Cu", 1.717, 8.589, 6.5], ["Cu", 3.719, 7.103, 6.5], ["Cu", 5.722, 5.616, 6.5], ["Cu", 7.725, 4.129, 6.5], ["Cu", -1.144, 2.643, 6.5], ["Cu", 0.858, 1.156, 6.5], ["Cu", -2.575, 9.085, 6.5], ["Cu", -0.572, 7.598, 6.5], ["Cu", 1.43, 6.112, 6.5], ["Cu", 3.433, 4.625, 6.5], ["Cu", 5.436, 3.138, 6.5], ["Cu", 7.439, 1.652, 6.5], ["Cu", 9.441, 0.165, 6.5], ["Cu", 6.008, 8.094, 6.5], ["Cu", -2.861, 6.607, 6.5], ["Cu", -0.858, 5.121, 6.5], ["Cu", 1.144, 3.634, 6.5], ["Cu", 3.147, 2.147, 6.5], ["Cu", 5.15, 0.661, 6.5], ["Zr", 5.571, 0.837, 24.704], ["Zr", 5.571, 7.114, 24.704], ["Zr", 0.135, 3.976, 24.704], ["Zr", 8.289, 2.407, 24.704], ["Zr", -2.583, 8.683, 24.704], ["Zr", 2.853, 5.545, 24.704], ["Zr", 2.853, 2.407, 24.704], ["Zr", 2.853, 8.683, 24.704], ["Zr", -2.583, 5.545, 24.704], ["Al", 5.571, 3.976, 24.704], ["Al", 0.135, 0.837, 24.704], ["Al", 0.135, 7.114, 24.704], ["Zr", 1.947, 0.837, 27.214], ["Zr", 1.947, 7.114, 27.214], ["Zr", 7.383, 3.976, 27.214], ["Zr", 4.665, 2.407, 27.214], ["Zr", 4.665, 8.683, 27.214], ["Zr", -0.771, 5.545, 27.214], ["Zr", -0.771, 2.407, 27.214], ["Zr", -0.771, 8.683, 27.214], ["Zr", 4.665, 5.545, 27.214], ["Al", 1.947, 3.976, 27.214], ["Al", 7.383, 0.837, 27.214], ["Al", -3.489, 7.114, 27.214], ["Cu", -4.056, 9.275, 14.991], ["Cu", -1.91, 7.707, 14.857], ["Cu", 0.037, 6.164, 14.946], ["Cu", 1.985, 4.681, 14.806], ["Cu", 4.057, 3.371, 14.984], ["Cu", 6.021, 1.946, 14.86], ["Cu", 7.912, 0.421, 14.801], ["Cu", 4.536, 8.307, 14.886], ["Cu", 6.706, 6.828, 14.788], ["Cu", -2.212, 5.278, 14.586], ["Cu", -0.34, 3.751, 14.604], ["Cu", 1.617, 2.281, 14.876], ["Cu", 3.729, 0.843, 14.962], ["Cu", 0.305, 8.705, 14.983], ["Cu", 2.283, 7.217, 14.9], ["Cu", 4.359, 5.824, 14.89], ["Cu", 6.388, 4.405, 14.941], ["Cu", 8.272, 2.89, 14.595], ["Cu", -0.696, 1.358, 14.951], ["Cu", -2.586, 9.104, 12.834], ["Cu", -0.549, 7.591, 12.772], ["Cu", 1.439, 6.099, 12.77], ["Cu", 3.459, 4.639, 12.78], ["Cu", 5.437, 3.175, 12.771], ["Cu", 7.4, 1.657, 12.666], ["Cu", 9.418, 0.179, 12.768], ["Cu", 5.993, 8.127, 12.775], ["Cu", -2.844, 6.649, 12.66], ["Cu", -0.82, 5.137, 12.617], ["Cu", 1.164, 3.611, 12.674], ["Cu", 3.16, 2.162, 12.836], ["Cu", 5.147, 0.655, 12.831], ["Cu", 1.705, 8.573, 12.78], ["Cu", 3.718, 7.113, 12.792], ["Cu", 5.736, 5.644, 12.762], ["Cu", 7.697, 4.163, 12.615], ["Cu", -1.155, 2.616, 12.62], ["Cu", 0.834, 1.154, 12.782], ["Cu", -1.15, 8.925, 10.702], ["Cu", 0.861, 7.425, 10.67], ["Cu", 2.873, 5.947, 10.681], ["Cu", 4.874, 4.467, 10.668], ["Cu", 6.852, 2.972, 10.621], ["Cu", 8.857, 1.469, 10.624], ["Cu", -0.005, 0.009, 10.67], ["Cu", -3.441, 7.957, 10.662], ["Cu", -1.422, 6.46, 10.621], ["Cu", 0.6, 4.956, 10.625], ["Cu", 2.602, 3.467, 10.667], ["Cu", 4.581, 1.976, 10.702], ["Cu", 6.566, 0.476, 10.664], ["Cu", 3.144, 8.419, 10.682], ["Cu", 5.147, 6.95, 10.681], ["Cu", 7.143, 5.476, 10.621], ["Cu", -1.714, 3.967, 10.609], ["Cu", 0.299, 2.468, 10.626], ["Cu", 2.297, 0.999, 10.704], ["Zr", 5.597, 0.852, 17.247], ["Zr", 5.615, 7.112, 17.207], ["Zr", 0.188, 3.977, 17.155], ["Zr", 8.26, 2.369, 17.156], ["Zr", -2.586, 8.661, 17.25], ["Zr", 2.823, 5.511, 17.212], ["Zr", 2.831, 2.424, 17.251], ["Zr", 2.843, 8.735, 17.209], ["Zr", -2.605, 5.598, 17.148], ["Al", 5.507, 3.962, 17.191], ["Al", 0.179, 0.8, 17.189], ["Al", 0.159, 7.177, 17.188], ["Zr", 1.955, 0.829, 19.697], ["Zr", 1.957, 7.13, 19.682], ["Zr", 7.388, 3.978, 19.637], ["Zr", 4.651, 2.406, 19.694], ["Zr", 4.67, 8.669, 19.681], ["Zr", -0.776, 5.544, 19.636], ["Zr", -0.774, 2.415, 19.64], ["Zr", -0.765, 8.698, 19.695], ["Zr", 4.648, 5.55, 19.682], ["Al", 1.929, 3.985, 19.657], ["Al", 7.398, 0.852, 19.655], ["Al", -3.486, 7.098, 19.653], ["Zr", 9.193, 0.844, 22.176], ["Zr", -1.679, 7.111, 22.178], ["Zr", 3.749, 3.98, 22.191], ["Zr", 1.038, 2.413, 22.18], ["Zr", 1.05, 8.693, 22.191], ["Zr", 6.482, 5.547, 22.175], ["Zr", 6.485, 2.409, 22.178], ["Zr", -4.39, 8.674, 22.191], ["Zr", 1.039, 5.541, 22.175], ["Al", -1.677, 3.978, 22.171], ["Al", 3.76, 0.839, 22.201], ["Al", 3.759, 7.116, 22.192]]}, "run_times": ["r²SCAN relaxation of a bulk crystal, in our DFT code (1 atoms): 5 s on 8 vCPUs (AMD EPYC).", "r²SCAN relaxation of a bulk crystal, in our DFT code (4 atoms): 18 s on 16 vCPUs (AMD EPYC).", "r²SCAN relaxation of the bulk crystals on their common plane lattice, in our DFT code (4 atoms): 26 s on 16 vCPUs (AMD EPYC).", "search for the stack's forms with the learned potentials PET-MAD-XS and PET-MAD, 2 runs (155 atoms): 553 s each on 16 vCPUs (AMD EPYC).", "r²SCAN relaxation of the stack, in our DFT code, 7 runs (152 to 155 atoms): 159 to 850 s each on 32 vCPUs (AMD EPYC, Intel Xeon).", "r²SCAN single point of a strained bulk crystal, in our DFT code (1 atoms): 16 s on 16 vCPUs (AMD EPYC).", "r²SCAN single point, in our DFT code, 2 runs (155 atoms): 118 to 164 s each on one H100.", "r²SCAN relaxation of the stack, in our DFT code (155 atoms): 52 s on one H100.", "r²SCAN relaxation of one of the parted halves, in our DFT code, 3 runs (60 to 95 atoms): 101 to 189 s each on 16 vCPUs (AMD EPYC, Intel Xeon).", "r²SCAN single point, in our DFT code, 3 runs (60 to 95 atoms): 741 to 2,363 s each on 16 vCPUs (AMD EPYC, Intel Xeon 6975P-C).", "PBEsol relaxation of a bulk crystal, in our DFT code (1 atoms): 5 s on 8 vCPUs (AMD EPYC).", "PBEsol relaxation of a bulk crystal, in our DFT code (4 atoms): 41 s on 16 vCPUs (Intel Xeon).", "PBEsol single point, in our DFT code, 2 runs (60 to 95 atoms): 575 to 1,683 s each on 16 vCPUs (AMD EPYC).", "RPBE relaxation of a bulk crystal, in our DFT code (1 atoms): 5 s on 8 vCPUs (AMD EPYC).", "RPBE relaxation of a bulk crystal, in our DFT code (4 atoms): 40 s on 16 vCPUs (Intel Xeon).", "RPBE single point, in our DFT code, 2 runs (60 to 95 atoms): 500 to 619 s each on 16 vCPUs (AMD EPYC, Intel Xeon 6975P-C).", "PBEsol single point, in our DFT code (155 atoms): 60 s on one H100.", "RPBE single point, in our DFT code (155 atoms): 53 s on one H100.", "r²SCAN transmission in our DFT code, 2 runs (298 atoms): 193 to 1,030 s each on one H100.", "PBEsol transmission in our DFT code, 2 runs (298 atoms): 151 to 523 s each on one H100.", "LAK transmission in our DFT code, 2 runs (298 atoms): 269 to 1,945 s each on one H100."]}